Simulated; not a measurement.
{"property": "hyperfine couplings of a paramagnetic defect, as ESR and ENDOR would see them", "host": "bixbyite In₂O₃", "formula": "In2O3", "defect": "Si on a site of In next to Zn on a site of In", "symbol": "Si_In–Zn_In", "charge": 1, "spin_S": "1/2", "lies_on": "site 2 of In's 2 kinds (6 O at a mean 2.19 Å in the crystal) and site 2 of In's 2 kinds (6 O at a mean 2.19 Å in the crystal)", "method": "Every coupling is calculated by DFT, and not measured, in the plane-wave PAW program VASP 6.6.1 (a patched build), with the tensors as in Szász, Hornos, Marsman and Gali (Phys. Rev. B 88, 075202). Each is under its method's name: the screened hybrid HSE06; DD-PBE0, an unscreened hybrid with a share of 1/ε∞ = 0.232 of exact exchange (with ε∞ from r²SCAN in our DFT code); the meta-GGA r²SCAN; or the GGA PBEsol. With less exact exchange a trapped carrier tends to spread further. The cell has 160 sites, on r²SCAN's lattice from our DFT code, with the Γ point alone, a cutoff of 400 eV and the PAW files In_d, O, Si_GW and Zn_GW. The starting structure and the spin came from an earlier search over sites, shapes and spins, in r²SCAN and HSE06 in our DFT code. HSE06 relaxed it at that spin, aiming at forces under 0.05 eV/Å. Each method was then made self-consistent at that one structure and spin, from HSE06's orbitals. The contact term includes VASP's perturbative term for the core's polarisation at O, which VASP finds with a GGA's potential in every method. It leaves out the frozen core's polarisation at In, Si and Zn. The calculation is scalar-relativistic, with no spin–orbit coupling, and so has no g shift and no orbital term. It has no vibrations either. Nuclear spins, moments and abundances are from EasySpin's table, after Stone (IAEA INDC(NDS)-0658 and 0650). For Zn the quadrupole moment is from Stone's later table (INDC(NDS)-0833).", "lab_check": "For nuclei other than transition-metal guests' own, the method passed its check against 73 measured couplings of 45 centres: HSE06's median error in a coupling's size was 7%, with 65 within 30%. DD-PBE0's was 7%, r²SCAN's 10% and PBEsol's 19%. HSE06's median error in 16 measured quadrupole couplings' sizes was 8%, and 58 of 71 centres had the point group of their source's model. Signs weren't checked, and many of the measured values were read from abstracts or from others' tables. Another 8 measured centres have no finished calculation.", "known_error": "In tests in HSE06 on a few centres, the largest coupling of the atom with the most spin changed by up to 7% in a cell twice as large (5 centres, in SiC, AlN, Si₃N₄ and HfO₂), by up to 3% with a higher cutoff and finer grids (9 centres), and by under 1% when relaxed further (10). In the first two of those tests, weaker couplings changed by up to 11% and 6%. All of those were at the Γ point. For five more centres in smaller cells of InGaZnO₄, In₂O₃ and ZnO, three of them at a mean-value point, the higher cutoff and finer grids changed none by over 4%. In narrower gaps the spin reaches further, and the errors are larger: for Se⁺ in Si, in PBEsol, 512 sites on a mesh changed the nearest Si's coupling by about 20%, and a weaker one by over a factor of two. Each PAW file was tested on a few small radicals or free ions, against all-electron X2C in PySCF in the same functional, with the coupling's operator by our own code. Each isotope below has VASP's error in a for the worst test with s-like spin, and for the worst with pure p or d spin, whose a comes from polarisation alone, where there was such a test. Those errors are percentages of the all-electron HSE06 value, and a positive one lies on the side away from zero. With p or d spin, much of r²SCAN's and PBEsol's difference from HSE06 in a is this error in the core's treatment, so b and the atoms' spins compare the functionals more fairly. The field gradients weren't tested in that way. Quadrupole couplings of B, Zn, Ga, Ge and In may be somewhat off. Searching 61 defects again, with three times the random moves, found a lower state at 7 of their 183 stable charges (4%).", "definitions": "Couplings are for H = S·A·I, with the state's whole spin S, and include the sign of the isotope's magnetic moment. The isotropic part a is the contact term. The axial part b is half of the dipolar principal value of largest size, so an axial tensor has a + 2b along its axis and a − b across it. At g = 2, 28.0 MHz splits a line by 1 mT. Vzz is the electric field gradient's principal value of largest size, and η is |Vxx − Vyy|/|Vzz|. In the methods other than HSE06, b and Vzz are from the principal values whose axes lie nearest to HSE06's. An atom's spin is the net spin, in electrons, of all the space that is nearer to it than to any other atom, so a vacancy's is shared among its neighbours. The parts by angular momentum are those within its PAW sphere, which misses much of a diffuse orbital and can take in some of a neighbour's. Places are in Å from the defect's middle. They and the axes are in the Cartesian frame of the primitive cell below. A small v is a vacancy.", "notes": ["The search met a lower state, at this charge or another, in which the host had rearranged further or another defect had formed. That state wasn't taken as a start."], "structure_in_HSE06": {"in_words": "One Si lies 0.42 Å from a 6-fold site of In, with 4 O at 1.65 to 1.68 Å. One Zn lies on a 6-fold site of In, with 5 O at 2.03 to 2.21 Å. Those two atoms are 4.22 Å apart.", "atoms_as_element_x_y_z_spin": ["Si 0.05 -1.57 1.41 -0.01", "Zn -0.05 1.57 -1.41 0.00", "O 0.97 -0.53 0.52 0.42", "O -0.95 -2.38 0.35 0.01", "O -1.01 -0.66 2.33 0.00", "O 0.88 -2.57 2.47 0.00", "O -0.94 -0.07 -2.20 0.00", "O -1.16 2.68 -2.77 0.00", "O 1.21 2.47 0.01 0.00", "O -1.54 2.23 0.02 0.00", "O 1.62 2.20 -2.71 0.00", "O 1.70 0.14 2.52 0.57", "O 1.75 -3.08 -0.16 0.01"]}, "spin_on_all_atoms_by_element": {"HSE06": {"In": -0.02, "O": 1.03, "Si": -0.01, "Zn": 0.0}, "DD-PBE0": {"In": -0.02, "O": 1.03, "Si": -0.01, "Zn": 0.0}, "r²SCAN": {"In": -0.02, "O": 1.03, "Si": -0.01, "Zn": 0.0}, "PBEsol": {"In": -0.01, "O": 1.01, "Si": -0.01, "Zn": 0.0}}, "isotopes": {"²⁹Si": {"I": "1/2", "γ/2π_MHz/T": -8.465, "natural_abundance_percent": 4.6832, "tests_on_radicals": {"with s-like spin": {"all_electron_a_in_HSE06_MHz": -416, "VASP's_error_percent": {"HSE06": 1, "r²SCAN": -5, "PBEsol": 2}}, "with pure p spin": {"all_electron_a_in_HSE06_MHz": -145, "VASP's_error_percent": {"HSE06": 3, "r²SCAN": -15, "PBEsol": 8}}, "VASP's_error_in_b_in_HSE06_percent": -1}}, "⁶⁷Zn": {"I": "5/2", "γ/2π_MHz/T": 2.669, "Q_barn": 0.122, "natural_abundance_percent": 4.1, "tests_on_radicals": {"with s-like spin": {"all_electron_a_in_HSE06_MHz": 577, "VASP's_error_percent": {"HSE06": -2, "r²SCAN": -1, "PBEsol": 0}}, "VASP's_error_in_b_in_HSE06_percent": 3}}, "¹⁷O": {"I": "5/2", "γ/2π_MHz/T": -5.774, "Q_barn": -0.0256, "natural_abundance_percent": 0.038, "tests_on_radicals": {"with s-like spin": {"all_electron_a_in_HSE06_MHz": -275, "VASP's_error_percent": {"HSE06": 3, "r²SCAN": 15, "PBEsol": 6}}, "with pure p spin": {"all_electron_a_in_HSE06_MHz": -58.8, "VASP's_error_percent": {"HSE06": 5, "r²SCAN": 69, "PBEsol": 19}}, "VASP's_error_in_b_in_HSE06_percent": 2}}, "¹¹⁵In": {"I": "9/2", "γ/2π_MHz/T": 9.386, "Q_barn": 0.77, "natural_abundance_percent": 95.71, "tests_on_radicals": {"with s-like spin": {"all_electron_a_in_HSE06_MHz": 3007, "VASP's_error_percent": {"HSE06": -3, "r²SCAN": 0, "PBEsol": 1}}, "with pure p spin": {"all_electron_a_in_HSE06_MHz": -489, "VASP's_error_percent": {"HSE06": -3, "r²SCAN": 2, "PBEsol": -2}}, "VASP's_error_in_b_in_HSE06_percent": 0}}}, "about_the_shells": "No symmetry was imposed on the runs. The approximate point group has those of the crystal's operations that keep the nearby atoms within 0.07 Å (0.2 Å in a flexible network, if its bonds match), and the main spins and their couplings within 15%, in HSE06 or on a mesh if one was run. Spins and tensors are averaged over it, since the supercell and its k-point often have less symmetry than the defect. Where they split like nuclei by more than that, the group found is too low. A shell is the nuclei of one element that lie about as far from the defect's middle and whose principal values match within about 5% of the largest, by symmetry or by chance. Its values are their mean, and its place, neighbours and axis are those of one of them. Only the defect's own atoms, those with the most spin and the most strongly coupled are given, and none that lies nearly as close to the defect's image in the next cell. The values are for one frozen structure, whose spin can be gathered on fewer atoms than ESR finds. A real centre that hops or tunnels between like distortions shows their average, and one on another of the host's sites may differ.", "approximate_point_group": "C1", "shells": [{"nucleus": "²⁹Si", "count": 1, "role": "the defect's own", "place_Å": "0.05 -1.57 1.41", "from_the_nearest_atom_with_the_most_spin_Å": 2.63, "neighbours": "4 O at 1.65 to 1.68 Å", "spin_on_each_atom": {"HSE06": -0.01, "DD-PBE0": -0.009, "r²SCAN": -0.009, "PBEsol": -0.005}, "spin_in_its_sphere_in_HSE06": {"s": -0.002, "p": -0.005, "d": -0.001}, "isotropic_a_MHz": {"HSE06": 16.6, "DD-PBE0": 16.3, "r²SCAN": 16.7, "PBEsol": 14.8}, "axial_b_MHz": {"HSE06": -0.53, "DD-PBE0": -0.54, "r²SCAN": -0.5, "PBEsol": -0.61}, "principal_values_in_HSE06_MHz": [17.3, 16.9, 15.5], "axis_of_b_in_HSE06": "0.52 0.78 -0.33"}, {"nucleus": "⁶⁷Zn", "count": 1, "role": "the defect's own", "place_Å": "-0.05 1.57 -1.41", "from_the_nearest_atom_with_the_most_spin_Å": 4.54, "neighbours": "5 O at 2.03 to 2.21 Å", "spin_on_each_atom": {"HSE06": 0.0, "DD-PBE0": 0.0, "r²SCAN": 0.0, "PBEsol": 0.0}, "isotropic_a_MHz": {"HSE06": -0.67, "DD-PBE0": -0.67, "r²SCAN": -0.74, "PBEsol": -0.7}, "axial_b_MHz": {"HSE06": 0.11, "DD-PBE0": 0.11, "r²SCAN": 0.13, "PBEsol": 0.14}, "principal_values_in_HSE06_MHz": [-0.81, -0.74, -0.45], "axis_of_b_in_HSE06": "0.45 -0.51 0.73", "quadrupole_coupling_eQVzz/h_MHz": {"HSE06": -13.3, "DD-PBE0": -13.3, "r²SCAN": -12.8, "PBEsol": -12.5}, "η_in_HSE06": 0.64}, {"nucleus": "¹⁷O", "count": 1, "role": "the one with the most spin in HSE06", "place_Å": "1.70 0.14 2.52", "neighbours": "3 In at 2.12 to 2.20 Å and 1 O at 2.23 Å", "spin_on_each_atom": {"HSE06": 0.569, "DD-PBE0": 0.565, "r²SCAN": 0.535, "PBEsol": 0.487}, "spin_in_its_sphere_in_HSE06": {"s": 0.013, "p": 0.484}, "isotropic_a_MHz": {"HSE06": -69.4, "DD-PBE0": -67.1, "r²SCAN": -92.9, "PBEsol": -44.1}, "core's_part_of_a_in_HSE06_MHz": 78.9, "axial_b_MHz": {"HSE06": -90.4, "DD-PBE0": -89.8, "r²SCAN": -85.1, "PBEsol": -74.9}, "principal_values_in_HSE06_MHz": [-250, 21.5, 20.4], "axis_of_b_in_HSE06": "0.39 0.41 0.82", "quadrupole_coupling_eQVzz/h_MHz": {"HSE06": -7.6, "DD-PBE0": -7.53, "r²SCAN": -6.76, "PBEsol": -5.52}, "η_in_HSE06": 0.07}, {"nucleus": "¹⁷O", "count": 1, "place_Å": "0.97 -0.53 0.52", "from_the_nearest_atom_with_the_most_spin_Å": 2.23, "neighbours": "1 Si at 1.65 Å and 1 In at 2.33 Å", "spin_on_each_atom": {"HSE06": 0.415, "DD-PBE0": 0.416, "r²SCAN": 0.41, "PBEsol": 0.4}, "spin_in_its_sphere_in_HSE06": {"s": 0.009, "p": 0.357}, "isotropic_a_MHz": {"HSE06": -48.4, "DD-PBE0": -46.3, "r²SCAN": -67.2, "PBEsol": -30.0}, "core's_part_of_a_in_HSE06_MHz": 58.7, "axial_b_MHz": {"HSE06": -68.6, "DD-PBE0": -68.6, "r²SCAN": -67.4, "PBEsol": -63.2}, "principal_values_in_HSE06_MHz": [-186, 20.4, 19.9], "axis_of_b_in_HSE06": "0.37 0.35 0.86", "quadrupole_coupling_eQVzz/h_MHz": {"HSE06": 6.98, "DD-PBE0": 6.97, "r²SCAN": 6.68, "PBEsol": 6.48}, "η_in_HSE06": 0.6}, {"nucleus": "¹¹⁵In", "count": 1, "place_Å": "2.60 1.11 0.86", "from_the_nearest_atom_with_the_most_spin_Å": 2.12, "neighbours": "6 O at 2.12 to 2.33 Å", "spin_on_each_atom": {"HSE06": -0.01, "DD-PBE0": -0.009, "r²SCAN": -0.008, "PBEsol": -0.006}, "spin_in_its_sphere_in_HSE06": {"s": -0.006, "p": -0.007, "d": -0.001}, "isotropic_a_MHz": {"HSE06": -142, "DD-PBE0": -137, "r²SCAN": -120, "PBEsol": -104}, "axial_b_MHz": {"HSE06": -4.6, "DD-PBE0": -4.47, "r²SCAN": -3.72, "PBEsol": -2.45}, "principal_values_in_HSE06_MHz": [-151, -137, -137], "axis_of_b_in_HSE06": "0.65 0.68 -0.34", "quadrupole_coupling_eQVzz/h_MHz": {"HSE06": -85.3, "DD-PBE0": -85.5, "r²SCAN": -85.0, "PBEsol": -91.6}, "η_in_HSE06": 0.84}, {"nucleus": "¹¹⁵In", "count": 1, "place_Å": "2.60 -1.45 3.73", "from_the_nearest_atom_with_the_most_spin_Å": 2.19, "neighbours": "6 O at 2.14 to 2.41 Å", "spin_on_each_atom": {"HSE06": -0.003, "DD-PBE0": -0.002, "r²SCAN": -0.003, "PBEsol": -0.001}, "spin_in_its_sphere_in_HSE06": {"s": -0.003, "p": -0.003, "d": 0.002}, "isotropic_a_MHz": {"HSE06": -87.8, "DD-PBE0": -85.8, "r²SCAN": -93.2, "PBEsol": -79.8}, "axial_b_MHz": {"HSE06": 1.07, "DD-PBE0": 1.08, "r²SCAN": 0.94, "PBEsol": 1.18}, "principal_values_in_HSE06_MHz": [-89.4, -88.3, -85.6], "axis_of_b_in_HSE06": "0.07 1.00 0.07", "quadrupole_coupling_eQVzz/h_MHz": {"HSE06": 207, "DD-PBE0": 207, "r²SCAN": 197, "PBEsol": 201}, "η_in_HSE06": 0.68}, {"nucleus": "¹¹⁵In", "count": 1, "place_Å": "0.03 0.75 3.81", "from_the_nearest_atom_with_the_most_spin_Å": 2.2, "neighbours": "6 O at 2.10 to 2.29 Å", "spin_on_each_atom": {"HSE06": -0.003, "DD-PBE0": -0.003, "r²SCAN": -0.003, "PBEsol": -0.002}, "spin_in_its_sphere_in_HSE06": {"s": -0.003, "p": -0.003, "d": 0.001}, "isotropic_a_MHz": {"HSE06": -77.5, "DD-PBE0": -75.9, "r²SCAN": -81.0, "PBEsol": -69.2}, "axial_b_MHz": {"HSE06": 0.84, "DD-PBE0": 0.83, "r²SCAN": 0.83, "PBEsol": 0.88}, "principal_values_in_HSE06_MHz": [-79.2, -77.5, -75.8], "quadrupole_coupling_eQVzz/h_MHz": {"HSE06": 137, "DD-PBE0": 136, "r²SCAN": 127, "PBEsol": 125}, "η_in_HSE06": 0.64}, {"nucleus": "¹¹⁵In", "count": 1, "place_Å": "2.68 -1.60 -1.30", "from_the_nearest_atom_with_the_most_spin_Å": 4.31, "neighbours": "5 O at 2.09 to 2.19 Å", "spin_on_each_atom": {"HSE06": -0.001, "DD-PBE0": -0.001, "r²SCAN": -0.001, "PBEsol": 0.0}, "spin_in_its_sphere_in_HSE06": {"s": -0.001, "p": -0.001}, "isotropic_a_MHz": {"HSE06": -17.5, "DD-PBE0": -17.3, "r²SCAN": -20.1, "PBEsol": -17.1}, "axial_b_MHz": {"HSE06": 0.31, "DD-PBE0": 0.32, "r²SCAN": 0.3, "PBEsol": 0.31}, "principal_values_in_HSE06_MHz": [-18.1, -17.6, -16.9], "axis_of_b_in_HSE06": "-0.16 0.72 0.68", "quadrupole_coupling_eQVzz/h_MHz": {"HSE06": 284, "DD-PBE0": 284, "r²SCAN": 267, "PBEsol": 268}, "η_in_HSE06": 0.54}], "agreement_between_methods": {"about": "Each is against HSE06. The overlap is 1 − Σ|s − s′|/Σ(|s| + |s′|) over all atoms, and is 1 where their spins are the same. The counts and the mean are over the shells above that have a principal value of 5 MHz or more in HSE06, and the mean is of the changes' sizes, in the principal value whose axis lies nearest to that of HSE06's largest. DD-PBE0 has nearly HSE06's share of exact exchange in this host, so their agreement is little test.", "DD-PBE0": {"overlap_of_the_atoms'_spins": 1.0, "shells_with_the_same_sign_of_a": "7 of 7", "same_strongest_shell": true, "mean_change_in_the_largest_principal_value_percent": 2}, "r²SCAN": {"overlap_of_the_atoms'_spins": 0.96, "shells_with_the_same_sign_of_a": "7 of 7", "same_strongest_shell": true, "mean_change_in_the_largest_principal_value_percent": 8}, "PBEsol": {"overlap_of_the_atoms'_spins": 0.91, "shells_with_the_same_sign_of_a": "7 of 7", "same_strongest_shell": true, "mean_change_in_the_largest_principal_value_percent": 14}}, "host_crystal": {"space_group": "Ia-3", "primitive_cell_Å": ["5.0785 5.0785 5.0785", "5.0785 -5.0785 -5.0785", "-5.0785 5.0785 -5.0785"], "supercell_matrix": [[-1, 1, 0], [-1, -1, -2], [-1, -2, -1]], "nearest_image_Å": 14.4}, "run_times": ["a rough start in PBEsol or PBEsol+U, an HSE06 relaxation, and the couplings in HSE06 and then in the three other methods, in VASP (160 atoms): 6,707 s on 32 vCPUs (AMD EPYC)."]}